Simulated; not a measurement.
{"formula": "CuCoPdO4", "space_group": "Imma", "property": "relaxed structure and formation energy", "method": {"name": "r²SCAN+U (U = 2.3 eV on Co)", "program": "dft", "known_error": "On oxides and halides with a U in our tests, it missed measured formation enthalpies by 0.03 eV per atom and volumes by 1% on average. Its competing phases and elements may have used any of our builds. Put on one zero, their energies agreed within 0.13 meV per atom in nine of ten, but about one magnetic run in fifty ended in another state."}, "notes": ["A learned potential took the relaxation's first steps, and DFT finished it. No distortion of lower symmetry was looked for, except any that an order of spins or orbitals brings, so the crystal may be unstable against one.", "The hull is built from a list of measured and predicted phases of these elements, in the same method. Most of those were relaxed by a learned potential and then loosely by DFT, which in a few left the potential's cell as it was.", "The energies of the metals with a U, and of O₂, F₂ and Cl₂, each have a shift that is fitted to measured formation enthalpies.", "A label such as O1 counts that element's sites, in the structure's order.", "The formation energy is relative to fcc Cu, Co's fitted energy, fcc Pd (ferromagnetic in r²SCAN, unlike the real metal; the moments lower that metal by about 10 meV per Pd atom) and O₂'s fitted energy.", "Our list of phases has no other structure of this formula, so none was compared.", "r²SCAN binds monovalent Cu in oxides too weakly against divalent Cu and the metal, by about 0.1 eV for each Cu atom in our test against measurement. So it makes Cu₂O unstable against CuO and Cu, though the real one is stable.", "r²SCAN+U puts Cu's and Ag's filled d levels too high, so such a compound's gap is typically 0.8 to 1.5 eV too narrow, and can close."], "caution": "Some of these results are doubtful; see the notes after them.", "structure": {"cell": {"a": 5.743, "b": 5.998, "c": 8.312}, "sites": [["Cu", "4e", 0, 0.25, 0.6337], ["Co", "4c", 0.25, 0.25, 0.25], ["Pd", "4a", 0, 0, 0], ["O", "8h", 0, 0.0351, 0.2432], ["O", "8i", 0.2364, 0.25, 0.0185]], "relaxed_in": "r²SCAN+U (U = 2.3 eV on Co)", "before_relaxation": {"source": "a calculated one from the Alexandria database", "space_group": "Imma", "cell": {"a": 5.812, "b": 6.073, "c": 8.41}, "sites": [["Cu", "4e", 0, 0.25, 0.6331], ["Co", "4c", 0.25, 0.25, 0.25], ["Pd", "4a", 0, 0, 0], ["O", "8h", 0, 0.0354, 0.2439], ["O", "8i", 0.2377, 0.25, 0.0187]]}}, "values": {"formation_energy_eV_per_atom": -0.876, "energy_above_hull_meV_per_atom": 36, "band_gap_eV": 0.43, "gap_is_direct": false, "least_direct_gap_eV": 0.71, "density_g_per_cm3": 6.79, "volume_Å3_per_atom": 10.23, "magnetic_order": "none", "list_of_orders": [{"order": "no moments", "energy_meV_per_magnetic_atom": 0}, {"order": "parallel spins (2.1 μB on Co)", "energy_meV_per_magnetic_atom": 661}], "dimensions_of_bonding": 3, "is_polar": false, "nearest_neighbours_Å": {"Co–O": 1.93, "Cu–O": 1.97, "Pd–O": 2.03}, "neighbours": {"Cu": "4 O (2 at 1.97 and 2 at 1.99 Å) [CuO₄ tetrahedron, angles 100 to 118°]", "Co": "6 O at 1.93 Å [CoO₆ octahedron, angles 84 to 96°]", "Pd": "6 O at 2.03 Å [PdO₆ octahedron, angles 81 to 99°]", "O1": "2 Co at 1.93 Å, 1 Cu at 1.99 Å and 1 Pd at 2.03 Å", "O2": "1 Co at 1.93 Å, 1 Cu at 1.97 Å and 2 Pd at 2.03 Å"}, "shortest_distances_of_other_pairs_Å": {"Co–Co": 2.87, "Co–Pd": 2.94, "Pd–Pd": 3.0, "Cu–Pd": 3.39, "Cu–Cu": 3.46, "Cu–Co": 3.46}, "lowest_mixture_of_other_formulas": [{"formula": "CuPd3O6", "space_group": "Cmmm", "share_of_atoms": 0.476, "formation_energy_eV_per_atom": -0.662, "structure_is_from": "OQMD"}, {"formula": "Co3O4", "space_group": "Fd-3m", "share_of_atoms": 0.333, "formation_energy_eV_per_atom": -1.309, "structure_is_from": "the Materials Project"}, {"formula": "CuO", "space_group": "C2/c", "share_of_atoms": 0.191, "formation_energy_eV_per_atom": -0.845, "structure_is_from": "the Materials Project"}], "energy_above_that_mixture_meV_per_atom": 36}, "notes_on_the_results": {"notes": ["One compound that might be among its lowest competing phases, Cu₅Co₁₉O₃₂ (structure by analogy, space group R3m, with 56 atoms in its primitive cell), went uncalculated, so the energy above the hull may be too low.", "With a gap as narrow as this crystal's, r²SCAN+U can put the wrong valley lowest, as it does in Ge.", "Through its 4 O, Cu shares corners with 6 Co and 6 Pd. Through its 6 O, Co shares edges with 2 Co and 4 Pd, and corners with 6 Cu. Through its 6 O, Pd shares edges with 4 Co and 2 Pd, and corners with 6 Cu.", "The relaxed crystal is itself among the listed phases, one from Alexandria.", "This is the lowest state found from eight collinear starts. The list's distances and energies, per Co, are from rougher runs with fewer k-points, on the structure relaxed from parallel spins. With the two compared states relaxed and with the full k-points, this state lies 216 meV per Co below the state whose large Co spins are parallel. In the list, the state at +661 is a metal.", "Occupations of the d shells' natural orbitals, out of 1 for each spin, with U = 2.3 eV on Co: Co, 0.99 × 3, 0.34, 0.33 in both spins.", "A run that starts from free atoms' orbitals, with high parallel spins, ends instead in another insulating state with moments of 2.9 μB. That lies 136 meV per atom above the lowest state that a search of the orbitals finds, with both on a starting guess that a learned potential had relaxed and DFT hadn't.", "The band gap is indirect, from Γ to the zone-boundary point k = (0, 0, 1). The least direct gap lies at a point near k = (0.42, 0.36, 0). Here k is in the reciprocal axes of the conventional cell."]}, "run_times": {"relaxation_and_ground_state": ["The learned potential PET-OMat, first guess at the structure, which DFT may not use (14 atoms): 17 s on 4 vCPUs (Intel Xeon).", "r²SCAN+U single point, 17 runs (14 atoms): from 9 s (75 k-points, light settings) to 32 s (4×4×4 k-mesh, spin-polarised) on 4 vCPUs (AMD EPYC), summing to 5.7 min.", "r²SCAN+U single point, 5 runs (spin-polarised): from 14 s (14 atoms, 5×5×5 k-mesh, light settings) to 53 s (28 atoms, 294 k-points) on 16 vCPUs (AMD EPYC), summing to 2.2 min.", "r²SCAN+U search for the lowest filling of the orbitals, 2 runs (14 atoms, 16 k-points, spin-polarised, light settings): 1.8 to 4.4 min each on 4 vCPUs (AMD EPYC).", "r²SCAN+U relaxation, 3 runs: from 10 s (14 atoms, 5×5×5 k-mesh, 5 steps) to 56 s (28 atoms, 120 k-points, spin-polarised, 8 steps) on 16 vCPUs (AMD EPYC), summing to 1.7 min.", "r²SCAN+U single point, 2 runs (14 atoms, spin-polarised, light settings): 32 s (5×5×5 k-mesh) and 35 s (128 k-points) on 4 vCPUs (AMD EPYC).", "r²SCAN+U single point with band energies (14 atoms, 300 k-points, bands at 176 k-points): 20 s on 16 vCPUs (AMD EPYC).", "r²SCAN+U single point with band energies, 2 runs (14 atoms, 300 k-points): 14 s (bands at 10 k-points) and 15 s (bands at 26 k-points) on 4 vCPUs (AMD EPYC).", "Together these used 2.1 vCPU-hours."]}}